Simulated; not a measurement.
{"title": "The residual resistivity of amorphous Ti72B18N10", "composition, at.%": {"Ti": 72.1, "B": 17.9, "N": 10.0}, "series": ["The residual resistivity of amorphous Ti–B–N with Ti:B about 4:1", "The residual resistivity of amorphous Ti–B–N with about 10 at.% N"], "method": "The Kubo–Greenwood formula, summed by our own script on the levels and velocities of plane-wave PAW DFT in VASP 6.6.1, in r²SCAN, PBEsol and LDA, all on structures that PBEsol relaxed at 520 eV on 2×2×2 k-points. Each method has one self-consistent run on each cell, on 8 other inequivalent k-points, at 400 eV, with a Gaussian smearing of 0.1 eV and the PBE PAW datasets B, N and Ti_pv. The runs have no spin, and no moments were tried. A periodic cell conducts perfectly by itself, so each one's conductivity, as a mean over directions, was summed with an added scattering rate η of 0.1 to 0.5 eV (a Lorentzian's half width), and fitted to 1/(ρ + aη) + cη. The result is the cells' mean ρ, and the extrapolation is our own. The atoms are at rest, so it leaves out phonons, as well as grain boundaries, surfaces, spin–orbit coupling and localisation beyond the cell.", "structures found by": "Three glasses of 140 atoms in a cube were quenched on the learned potential PET-MAD-XS, which has no spin, with every mass set to 40 u. Each random packing was held at 4200 K for 4 ps, cooled to 1260 K at a fixed volume, in 20 ps, and then further at zero pressure. The learned potential PET-MAD relaxed its atoms, and PBEsol then relaxed those and its volume. That is a far faster quench than any real one, and a deposited film may be less dense, differently ordered, partly crystalline or of several phases.", "our tests": "We haven't tested the size of the glass's cell, or the speed of its quench.", "lab check": "This method missed its lab check on glasses. r²SCAN (or PBEsol, for one with moments) was off by a factor of 1.5 on average, where our limit for passing is 1.35, against the measured resistivities of 14 amorphous alloys of transition metals with Si, Al or N. It was too low for 12 of them, and sevenfold too low for the richest in Si. It also put two of Ti with Si in the wrong order, among three pairs that differ only in composition. All were of two elements, only one had N, and none had Cu, Ru, Rh, Ir, B, C, O or two transition metals.", "results": {"r²SCAN": {"the residual resistivity, in µΩ·cm": 194, "the same from each cell alone, µΩ·cm": [203, 188, 191], "the same from η of 0.2 to 0.6 eV, µΩ·cm": 193, "states at the Fermi level, per eV and atom": 0.87}, "PBEsol": {"the residual resistivity, in µΩ·cm": 176, "the same from each cell alone, µΩ·cm": [181, 173, 174], "the same from η of 0.2 to 0.6 eV, µΩ·cm": 176, "states at the Fermi level, per eV and atom": 0.97}, "LDA": {"the residual resistivity, in µΩ·cm": 172, "the same from each cell alone, µΩ·cm": [176, 169, 170], "the same from η of 0.2 to 0.6 eV, µΩ·cm": 171, "states at the Fermi level, per eV and atom": 0.98}}, "the methods' range, as % of their mean": 12, "each element's rough share of the states at the Fermi level within the atoms' spheres, in r²SCAN, %": {"Ti": 97, "B": 2, "N": 1}, "the relaxed cells, in PBEsol": {"density, g/cm³": 4.71, "shortest and typical distance from an atom of the first element to the nearest of the second, Å": {"N–N": [2.66, 3.23], "N–B": [2.73, 3.06], "N–Ti": [1.94, 2.01], "B–B": [1.68, 1.82], "B–Ti": [2.12, 2.24], "Ti–Ti": [2.39, 2.65]}}, "the first cell": {"vectors, Å": [[12.307, 0.0, 0.0], [0.0, 12.307, 0.0], [0.0, 0.0, 12.307]], "atoms, Å": [["B", 0.94, 8.35, 1.82], ["B", 6.36, 5.84, 1.18], ["B", 7.6, 6.98, 0.73], ["B", 5.83, 6.03, 6.95], ["B", 11.44, 9.59, 8.44], ["B", 1.12, 3.83, 4.94], ["B", 10.31, 1.0, 3.24], ["B", 7.62, 10.03, 1.78], ["B", 2.08, 4.42, 6.46], ["B", 6.12, 3.02, 8.29], ["B", 6.6, 1.01, 4.26], ["B", 6.13, 1.27, 2.54], ["B", 1.92, 3.37, 7.8], ["B", 3.28, 11.05, 0.1], ["B", 5.7, 7.74, 7.0], ["B", 2.03, 4.66, 11.56], ["B", 0.55, 1.38, 11.0], ["B", 3.01, 10.78, 9.03], ["B", 7.34, 8.79, 0.58], ["B", 10.24, 3.38, 0.31], ["B", 3.1, 10.6, 5.82], ["B", 6.36, 0.48, 11.24], ["B", 6.94, 11.92, 5.26], ["B", 9.17, 6.47, 0.19], ["B", 11.77, 4.46, 4.63], ["N", 11.55, 5.55, 9.54], ["N", 4.51, 3.03, 0.09], ["N", 3.43, 8.07, 9.06], ["N", 10.81, 2.01, 6.2], ["N", 8.81, 8.19, 8.93], ["N", 0.41, 10.92, 3.33], ["N", 6.74, 6.59, 10.22], ["N", 8.8, 1.8, 9.8], ["N", 4.32, 7.92, 3.0], ["N", 3.21, 1.03, 4.22], ["N", 8.31, 7.83, 3.78], ["N", 9.02, 3.83, 3.33], ["N", 4.54, 4.17, 2.89], ["N", 8.2, 2.54, 6.06], ["Ti", 5.35, 7.61, 9.24], ["Ti", 5.94, 5.13, 4.13], ["Ti", 9.35, 10.06, 9.39], ["Ti", 11.8, 6.88, 3.11], ["Ti", 3.04, 6.96, 10.69], ["Ti", 5.61, 5.0, 9.1], ["Ti", 3.14, 3.62, 1.48], ["Ti", 12.15, 3.51, 6.8], ["Ti", 11.62, 9.75, 10.66], ["Ti", 1.77, 11.91, 4.52], ["Ti", 0.94, 4.69, 2.84], ["Ti", 9.32, 11.4, 2.52], ["Ti", 1.77, 10.53, 1.88], ["Ti", 4.41, 4.97, 11.83], ["Ti", 4.61, 4.03, 6.58], ["Ti", 5.6, 2.73, 10.7], ["Ti", 5.53, 10.38, 0.63], ["Ti", 10.47, 6.04, 6.09], ["Ti", 4.2, 0.05, 10.46], ["Ti", 6.51, 1.58, 6.54], ["Ti", 6.41, 8.08, 2.68], ["Ti", 0.72, 9.18, 4.31], ["Ti", 7.31, 3.18, 4.3], ["Ti", 3.94, 9.33, 7.54], ["Ti", 10.26, 8.35, 4.53], ["Ti", 6.83, 10.48, 10.69], ["Ti", 1.74, 6.34, 0.88], ["Ti", 4.35, 6.06, 2.12], ["Ti", 0.34, 3.77, 9.87], ["Ti", 2.95, 4.51, 9.39], ["Ti", 12.07, 0.61, 6.71], ["Ti", 7.86, 6.5, 8.45], ["Ti", 11.21, 7.84, 0.15], ["Ti", 3.93, 9.76, 3.81], ["Ti", 5.91, 9.8, 5.73], ["Ti", 0.92, 10.58, 7.25], ["Ti", 4.66, 7.17, 4.94], ["Ti", 10.35, 11.01, 7.01], ["Ti", 10.22, 4.74, 8.28], ["Ti", 7.0, 1.05, 9.22], ["Ti", 2.42, 2.16, 5.87], ["Ti", 5.29, 11.36, 8.29], ["Ti", 4.87, 1.12, 0.59], ["Ti", 9.42, 1.83, 7.74], ["Ti", 11.59, 12.04, 9.24], ["Ti", 3.17, 4.69, 4.34], ["Ti", 7.84, 11.56, 7.33], ["Ti", 3.75, 12.16, 2.52], ["Ti", 8.14, 2.44, 11.8], ["Ti", 0.95, 6.11, 5.36], ["Ti", 9.15, 5.84, 3.79], ["Ti", 10.82, 3.32, 2.59], ["Ti", 12.01, 2.01, 4.53], ["Ti", 7.45, 7.27, 5.53], ["Ti", 8.11, 3.65, 9.41], ["Ti", 10.11, 5.08, 11.0], ["Ti", 11.78, 11.83, 12.15], ["Ti", 9.14, 8.06, 1.94], ["Ti", 2.86, 12.18, 7.45], ["Ti", 7.07, 9.19, 8.17], ["Ti", 6.34, 11.37, 3.17], ["Ti", 2.33, 7.38, 3.29], ["Ti", 1.42, 1.5, 8.86], ["Ti", 1.62, 11.45, 10.57], ["Ti", 2.85, 2.51, 11.19], ["Ti", 8.33, 1.88, 2.55], ["Ti", 8.96, 0.8, 5.15], ["Ti", 4.11, 2.05, 8.37], ["Ti", 1.46, 8.98, 11.93], ["Ti", 8.19, 9.89, 4.5], ["Ti", 1.88, 2.11, 3.08], ["Ti", 12.12, 8.16, 6.83], ["Ti", 9.8, 3.49, 5.24], ["Ti", 8.28, 7.88, 10.91], ["Ti", 9.38, 8.55, 7.01], ["Ti", 10.65, 2.25, 10.53], ["Ti", 4.53, 12.26, 5.33], ["Ti", 10.74, 7.45, 9.22], ["Ti", 11.21, 5.4, 0.97], ["Ti", 12.25, 0.32, 2.39], ["Ti", 0.72, 5.77, 8.1], ["Ti", 3.4, 6.51, 7.53], ["Ti", 5.68, 7.55, 11.94], ["Ti", 1.94, 0.68, 0.48], ["Ti", 7.34, 5.25, 11.5], ["Ti", 7.52, 4.31, 6.83], ["Ti", 0.37, 3.1, 0.33], ["Ti", 3.64, 8.65, 1.18], ["Ti", 0.46, 6.36, 10.89], ["Ti", 2.37, 8.46, 5.92], ["Ti", 7.45, 0.01, 0.81], ["Ti", 4.67, 2.38, 3.85], ["Ti", 8.51, 4.68, 1.55], ["Ti", 10.09, 1.14, 0.79], ["Ti", 5.94, 3.57, 1.49], ["Ti", 9.25, 10.15, 0.07], ["Ti", 4.02, 9.59, 10.6], ["Ti", 11.13, 11.22, 4.54], ["Ti", 11.45, 9.76, 2.07], ["Ti", 9.09, 0.04, 10.73], ["Ti", 1.5, 8.71, 9.12]]}, "run_times": ["melting and quenching, on the learned potential PET-MAD-XS, 3 runs (140 atoms): 1,496 to 1,505 s each on 4 vCPUs (AMD EPYC).", "relaxations with the learned potential PET-MAD, and not DFT, 3 runs (140 atoms): 33 to 54 s each on 4 vCPUs (AMD EPYC).", "PBEsol relaxation, in VASP, 4 runs (140 atoms): 491 to 3,742 s each on 32 vCPUs (AMD EPYC).", "r²SCAN single point with optical matrix elements, in VASP, 3 runs (140 atoms): 1,552 to 2,422 s each on 32 vCPUs (AMD EPYC).", "PBEsol single point with optical matrix elements, in VASP, 3 runs (140 atoms): 879 to 1,461 s each on 32 vCPUs (AMD EPYC).", "LDA single point with optical matrix elements, in VASP, 3 runs (140 atoms): 803 to 1,262 s each on 32 vCPUs (AMD EPYC, Intel Xeon)."]}